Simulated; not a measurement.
{"formula": "Cs6Ho21S34Cl", "space_group": "C2/m", "property": "electric field gradients and quadrupole couplings", "method": {"name": "r²SCAN+rVV10", "program": "our DFT code", "known_error": "In our tests on 74 crystals, 83 quadrupole couplings of various elements lay typically 10% from the measured ones, and within 25% four times in five, though small ones can be far off."}, "notes": ["The gradients are for atoms at rest. Vzz is the tensor's principal value of largest size. A coupling is the size of eQVzz/h, for the isotope's tabulated quadrupole moment Q (Stone, IAEA, INDC(NDS)-0833, 2021). A site's number counts its element's sites in the structure's order.", "Any hyperfine field from the 4f moments of Ho is left out.", "The remaining notes are on the crystal's structure and ground state.", "Ho is calculated as trivalent, with its 4f electrons held in the core, so their moment and levels are left out. Its PAW file is pslibrary's, regenerated with an added f projector that was set by agreement with VASP.", "The gap in r²SCAN+rVV10 is usually too narrow, but the 4f levels that are left out, above all Pr's and Tb's, can really lie inside a wide gap, and make the real one narrower still."], "caution": "Some of these results are doubtful; see the notes after them.", "values": {"sites": {"Cs1": {"Vzz_1e21_V_per_m2": -4.44, "asymmetry": 0.21, "isotope": "133Cs", "quadrupole_coupling_size_MHz": 0.368, "highest_NQR_line_MHz": 0.079}, "Cs2": {"Vzz_1e21_V_per_m2": -4.12, "asymmetry": 0.5, "isotope": "133Cs", "quadrupole_coupling_size_MHz": 0.342, "highest_NQR_line_MHz": 0.071}, "Ho1": {"Vzz_1e21_V_per_m2": null}, "Ho2": {"Vzz_1e21_V_per_m2": null}, "Ho3": {"Vzz_1e21_V_per_m2": null}, "Ho4": {"Vzz_1e21_V_per_m2": null}, "Ho5": {"Vzz_1e21_V_per_m2": null}, "Ho6": {"Vzz_1e21_V_per_m2": null}, "Ho7": {"Vzz_1e21_V_per_m2": null}, "Ho8": {"Vzz_1e21_V_per_m2": null}, "S1": {"Vzz_1e21_V_per_m2": -1.83, "asymmetry": 0.98, "isotope": "33S", "quadrupole_coupling_size_MHz": 3.07, "highest_NQR_line_MHz": 1.76}, "S2": {"Vzz_1e21_V_per_m2": -1.83, "asymmetry": 0.42, "isotope": "33S", "quadrupole_coupling_size_MHz": 3.06, "highest_NQR_line_MHz": 1.58}, "S3": {"Vzz_1e21_V_per_m2": -1.04, "asymmetry": 0.66, "isotope": "33S", "quadrupole_coupling_size_MHz": 1.75, "highest_NQR_line_MHz": 0.937}, "S4": {"Vzz_1e21_V_per_m2": 1.67, "asymmetry": 0.58, "isotope": "33S", "quadrupole_coupling_size_MHz": 2.8, "highest_NQR_line_MHz": 1.48}, "S5": {"Vzz_1e21_V_per_m2": 1.24, "asymmetry": 0.92, "isotope": "33S", "quadrupole_coupling_size_MHz": 2.07, "highest_NQR_line_MHz": 1.17}, "S6": {"Vzz_1e21_V_per_m2": 1.75, "asymmetry": 0.63, "isotope": "33S", "quadrupole_coupling_size_MHz": 2.94, "highest_NQR_line_MHz": 1.56}, "S7": {"Vzz_1e21_V_per_m2": -1.26, "asymmetry": 0.47, "isotope": "33S", "quadrupole_coupling_size_MHz": 2.12, "highest_NQR_line_MHz": 1.1}, "S8": {"Vzz_1e21_V_per_m2": -1.01, "asymmetry": 0.97, "isotope": "33S", "quadrupole_coupling_size_MHz": 1.69, "highest_NQR_line_MHz": 0.971}, "S9": {"Vzz_1e21_V_per_m2": 0.93, "asymmetry": 0.93, "isotope": "33S", "quadrupole_coupling_size_MHz": 1.57, "highest_NQR_line_MHz": 0.891}, "S10": {"Vzz_1e21_V_per_m2": 1.05, "asymmetry": 0.52, "isotope": "33S", "quadrupole_coupling_size_MHz": 1.75, "highest_NQR_line_MHz": 0.916}, "Cl": {"Vzz_1e21_V_per_m2": 0.035, "asymmetry": 0.47, "Vzz_axis": "at 52° to its shortest bond (to Cs)", "isotope": "35Cl", "quadrupole_coupling_size_MHz": 0.07, "highest_NQR_line_MHz": 0.036}}}, "structure": {"cell": {"a": 17.046, "b": 19.401, "c": 12.917, "beta": 128.68}, "sites": [["Cs", "4i", 0.269, 0, 0.4162], ["Cs", "8j", 0.0719, 0.3773, 0.7294], ["Ho", "2a", 0, 0, 0], ["Ho", "4g", 0, 0.1987, 0], ["Ho", "4g", 0, 0.4004, 0], ["Ho", "4h", 0, 0.1002, 0.5], ["Ho", "4i", 0.2569, 0, 0.7429], ["Ho", "8j", 0.1279, 0.2006, 0.3766], ["Ho", "8j", 0.1368, 0.1019, 0.8933], ["Ho", "8j", 0.2456, 0.2088, 0.7511], ["S", "4i", 0.0736, 0, 0.6922], ["S", "4i", 0.1842, 0, 0.061], ["S", "4i", 0.4417, 0, 0.8194], ["S", "8j", 0.0512, 0.1004, 0.1817], ["S", "8j", 0.0607, 0.1938, 0.6889], ["S", "8j", 0.0699, 0.2972, 0.1862], ["S", "8j", 0.183, 0.1041, 0.5632], ["S", "8j", 0.1841, 0.8015, 0.0631], ["S", "8j", 0.1886, 0.2987, 0.5579], ["S", "8j", 0.1894, 0.3999, 0.0763], ["Cl", "2d", 0, 0.5, 0.5]], "relaxed_in": "r²SCAN+rVV10", "starting_structure": "a measured one from the Crystallography Open Database"}, "ground_state": {"method": "r²SCAN+rVV10", "program": "our DFT code", "energy_above_hull_meV_per_atom": 0, "magnetic_order_without_4f_moments": "none"}, "notes_on_the_results": {"notes": ["In 10²¹ V/m², Vzz comes out as −8.41 (asymmetry 0.18) at Ho1, −2.45 (asymmetry 0.03) at Ho2, +3.66 (asymmetry 0.34) at Ho3, −6.48 (asymmetry 0.53) at Ho4, −5.24 (asymmetry 0.83) at Ho5, +3.78 (asymmetry 0.70) at Ho6, −6.45 (asymmetry 0.80) at Ho7 and +4.2 (asymmetry 0.49) at Ho8. That isn't given as a value, since the 4f electrons are frozen as a round shell, which leaves out their own gradient.", "By Löwdin's projections, Cl's p orbital along the axis of Vzz holds 1.82 electrons, and the two across it 1.82 each on average. These counts move charge from anions to cations, so they compare only between sites with like neighbours, and to about 0.03 electron. In our tests an imbalance of under 0.2 electron followed the gradient poorly.", "Where the asymmetry is near 1, Vzz's sign and axis say little."]}, "run_times": {"this_property": ["Our DFT code, r²SCAN+rVV10 single point with electric field gradients (62 atoms, 3×3×3 k-mesh): 45 s on 16 vCPUs (AMD EPYC).", "Our DFT code, r²SCAN+rVV10 single point (62 atoms, 3×3×3 k-mesh): 94 s on 16 vCPUs (AMD EPYC).", "Together these used 37 vCPU-minutes."]}}